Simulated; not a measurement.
{"formula": "RbCdClF2", "space_group": "P4mm", "property": "refractive index and optical absorption", "method": {"name": "r²SCAN by independent particles, moved to HSE06's gap, without excitons, local fields, phonons or spin–orbit coupling", "program": "dft", "known_error": "In our tests on 54 crystals with direct gaps over 1.2 eV, it missed the refractive index measured below the gap by 3% on average, while Abbe numbers were about a quarter too high, and absorption near the edge was often only half the measured."}, "notes": ["The onsets rest on HSE06's gap, which is too narrow in such halides, and leave out excitons, which lower a real edge and so take back part of that error. In our tests on five, that gap lay from 1.5 eV under the measured edge of absorption to 0.3 above it.", "The remaining notes are on the crystal's structure and ground state.", "The gap of a halide in r²SCAN is typically 25 to 35% too narrow, by our tests."], "values": {"refractive_index_at_long_wavelengths": 1.56, "electronic_permittivity": 2.42, "refractive_index_at_589_nm": 1.57, "refractive_index_at_589_nm_by_polarisation": {"across c": 1.55, "along c": 1.61}, "birefringence_at_long_wavelengths": 0.048, "birefringence_at_589_nm": 0.053, "abbe_number": 49, "onset_of_direct_absorption_at_1_per_μm_eV": 5.09, "onset_above_band_gap_eV": 0.08, "onset_of_direct_absorption_at_10_per_μm_eV": 6.32, "direct_absorption_at_589_nm_per_μm": 0, "efficiency_of_an_ideal_solar_cell_0.5_μm_thick_by_direct_absorption_percent": 0.0}, "structure": {"cell": {"a": 4.273, "c": 6.203}, "sites": [["Rb", "1a", 0, 0, 0], ["Cd", "1b", 0.5, 0.5, 0.3938], ["Cl", "1b", 0.5, 0.5, 0.7947], ["F", "2c", 0.5, 0, 0.2947]], "relaxed_in": "r²SCAN", "starting_structure": "a calculated one, made by putting other elements into a structure from the Materials Project or the Crystallography Open Database and relaxing it with the learned potential PET-OMat"}, "ground_state": {"method": "r²SCAN", "program": "dft", "energy_above_hull_meV_per_atom": 53, "magnetic_order": "none"}, "notes_on_the_results": {"notes": ["Every transition is moved up by 0.95 eV, which makes the least direct gap 5.01 eV, as in HSE06. That is also its band gap.", "The transition across r²SCAN's least direct gap, at Γ, is allowed: its Kane energy 2|p|²/m is 1.13 eV, as a mean over polarisations (1.7 across c and 0.00 along c). That is summed over the 2 transitions within about 0.03 eV of the lowest.", "Some polarisation reaches 1 per μm at 5.05 eV, and at 5.35 eV all of them do, a spread of 0.30 eV. By axis, it is first reached at 5.05 eV across c and 5.35 eV along c.", "Up to 12 eV, the mean ε₂, smoothed by 0.1 eV, has peaks of 1.3 at 7.7 eV, 2.1 at 10.3 eV and 2.8 at 11.4 eV."]}, "run_times": {"this_property": ["HSE06 single point with band energies (5 atoms, 75 k-points, bands at 6 k-points): 16 s on 16 vCPUs (Intel Xeon).", "r²SCAN single point with independent-particle optics (5 atoms, 150 k-points, 75-point k-mesh for the optics, 47 bands, k·p interpolation between the k-points): 25 s on 4 vCPUs (Intel Xeon).", "r²SCAN single point with independent-particle optics (5 atoms, 150 k-points, 1 k-point for the optics, 12 empty bands): 7 s on 4 vCPUs (Intel Xeon).", "Together these used 6.4 vCPU-minutes."]}}